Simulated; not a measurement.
{"formula": "Rh3PtGa2", "space_group": "Pmc2_1", "property": "plasma frequency and Fermi velocity", "method": {"name": "r²SCAN", "program": "The DFT code and BoltzTraP2 26.3.1", "known_error": "In our tests on 28 metals, its plasma frequencies missed the measured ones by 13% in the median and were mostly too high, most of all in the magnets Fe and FeSn, at 1.7 and 2.6 times the measured."}, "notes": ["BoltzTraP2 interpolated the bands from 1404 irreducible k-points. The sums over the Fermi surface are at 300 K, without spin–orbit coupling. The plasma frequency is Drude's, unscreened. All electrons are taken to have one mean free path λ, which isn't calculated. Correlations that make electrons heavier are left out."], "structure": {"cell": {"a": 4.098, "b": 7.716, "c": 5.316}, "sites": [["Rh", "2a", 0, 0.0289, 0], ["Rh", "2a", 0, 0.3186, 0.3642], ["Rh", "2b", 0.5, 0.1807, 0.705], ["Pt", "2b", 0.5, 0.4687, 0.0712], ["Ga", "2a", 0, 0.344, 0.844], ["Ga", "2b", 0.5, 0.1451, 0.2299]], "relaxed_in": "r²SCAN", "starting_structure": "a calculated one from the Alexandria database"}, "values": {"plasma_frequency_eV": 2.71, "rms_fermi_velocity_1e5_m_per_s": 2.47, "resistivity_times_mean_free_path_1e-16_ohm_m2": 17.9, "lowest_plasma_frequency_eV": 2.39, "highest_plasma_frequency_eV": 3.04, "resistivity_times_mean_free_path_along_best_axis_1e-16_ohm_m2": 14.4, "resistivity_times_mean_free_path_along_worst_axis_1e-16_ohm_m2": 22.1}, "ground_state": {"method": "r²SCAN", "program": "dft", "energy_above_hull_meV_per_atom": 0, "magnetic_order": "none"}, "notes_on_the_results": {"notes": ["The plasma frequency is 3.04 eV along a, 2.66 along c and 2.39 along b, with a root mean square of 2.71. On their own k-mesh, these sums have 0.64 states per eV and atom at the Fermi level.", "The resistivity times λ is 14.4 × 10⁻¹⁶ Ω m² along a, 19.0 along c and 22.1 along b, with a harmonic mean of 17.9."]}, "run_times": {"this_property": ["r²SCAN single point with band energies, 8 runs (12 atoms, 280 k-points): from 22 s (bands at 90 k-points) to 44 s (bands at 539 k-points) on 16 vCPUs (AMD EPYC), summing to 4.6 min.", "BoltzTraP2, band interpolation and Boltzmann transport, 4 runs (12 atoms, 8 bands): from 3 s (90 irreducible k-points) to 14 s (1,404 irreducible k-points) on 4 vCPUs (AMD EPYC), summing to 27 s.", "Together these used 76 vCPU-minutes."]}}